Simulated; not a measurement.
{"material": "amorphous Zr₀.₈Ho₀.₂O₁.₉ on 4H-SiC", "family": "amorphous insulators on GaN and silicon carbide", "design": {"channel": "4H-SiC", "host": "Zr", "guest": "Ho", "share": 0.2, "nitrogen": 0}, "what": "one periodic stack of amorphous Zr₀.₈Ho₀.₂O₁.₉ and 4H-SiC(0001), with two interfaces", "formula": "Ho6Zr24C120H24O69Si120", "method": "Quenched from the melt with the learned potential PET-MAD, and partly relaxed in r²SCAN (our DFT code) with the channel's inner planes held. The barriers use this stack's line-up, HSE06 edges for the channel, and dielectric-dependent PBE0 edges for the vibrating glass. The channel is two mirrored halves, whose backs are capped with hydrogen and face each other across a gap.", "check_against_measurements": {"summary": "Barriers for holes were compared with 18 photoemission values from three groups, mostly of simple oxides on GaN. A change of insulator within one group's values was 0.63 eV off, against 1.03 eV for predicting no change, but among the metal oxides alone it was hardly better than predicting no change. Barriers for electrons failed the same check (1.6 eV off, no better than no change), and oxynitrides, the interface's own dipole and the other properties are unchecked.", "properties": {"barrier for holes": {"bar": "missed, with an error in a change of 0.63 eV, where 0.5 was allowed and predicting no change gives 1.03", "least_change_taken_as_resolved": "0.65 eV"}}, "failed": {"barrier for electrons": "an error in a change of 1.63 eV, against a bar of 0.50 and 1.60 for predicting no change"}}, "known_limit": "Against 12 measured cases on GaN and SiC, ten of this method's conduction edges were within about 0.8 eV, as often high as low. MgO's was about 3 eV too low, and that of an oxide of Al and Ti 1.5 eV too high. So a change in the barrier for electrons between insulators was no better than predicting none. Where our DFT code holds a lanthanide's 4f shell in the core, it uses pslibrary's PAW files with an added f projector. That projector was set by agreement with VASP, so a repeat in VASP isn't wholly independent.", "caveats": ["The learned potential treated Ho as Y. DFT has Ho with its 4f shell in the core, so the edges leave out any 4f levels.", "By our own rule, a cell is partly crystallised if its cations' strongest Bragg peak is over half a perfect crystal's. Glassy ones have 0.15 to 0.4 of it, and some lie between.", "The hybrid's gaps of these glasses can miss those of real films by about 2 eV either way. Silica's is 9.9 eV against a measured 8.9 (Afanas'ev and Stesmans, 2000), and MgO's barriers on GaN are 2.3 eV for holes and 0.1 for electrons, against a measured 1.2 and 2.8 (Supardan and colleagues, 2019)."], "quench_ps": 13.8, "partly_crystallised": false, "strongest_bragg_peak_of_the_cations": 0.268, "barriers_ev": {"electrons": 0.436, "holes": 2.103}, "r2scan_gap_at_one_k_point_ev": 2.796, "largest_force_left_ev_angstrom": 0.079, "structure_from_learned_potential": {"lattice_angstrom": [[9.228, 5.328, 0.0], [-9.228, 5.328, 0.0], [0.0, 0.0, 43.836]], "sites_fractional": [["Si", 0.9994, 0.5014, 0.6268], ["Si", 0.1689, 0.8327, 0.6269], ["Si", 0.0013, 0.001, 0.6259], ["Si", 0.1666, 0.336, 0.6246], ["Si", 0.339, 0.6651, 0.6245], ["Si", 0.3338, 0.1679, 0.626], ["Si", 0.5005, 0.4977, 0.624], ["Si", 0.666, 0.8318, 0.6264], ["Si", 0.5014, 0.0012, 0.6263], ["Si", 0.6676, 0.3338, 0.6254], ["Si", 0.8341, 0.6671, 0.6262], ["Si", 0.8312, 0.1667, 0.6236], ["C", 0.1691, 0.6662, 0.6122], ["C", 0.3337, 0.0002, 0.6121], ["C", 0.1668, 0.1676, 0.6114], ["C", 0.3343, 0.4982, 0.6101], ["C", 0.502, 0.8352, 0.6112], ["C", 0.5008, 0.3318, 0.6109], ["C", 0.667, 0.6668, 0.6112], ["C", 0.8335, 0.9989, 0.6117], ["C", 0.6657, 0.1671, 0.6106], ["C", 0.8338, 0.5002, 0.6113], ["C", 0.0025, 0.8348, 0.6122], ["C", 0.9991, 0.3349, 0.611], ["Si", 0.1668, 0.6667, 0.5684], ["Si", 0.3332, 0.9998, 0.5684], ["Si", 0.1666, 0.1666, 0.5679], ["Si", 0.3334, 0.4996, 0.5673], ["Si", 0.5004, 0.8339, 0.568], ["Si", 0.5002, 0.3329, 0.5677], ["Si", 0.6668, 0.6668, 0.568], ["Si", 0.8332, 0.9993, 0.568], ["Si", 0.6662, 0.1668, 0.5676], ["Si", 0.8334, 0.4999, 0.5681], ["Si", 0.0006, 0.8337, 0.5684], ["Si", 0.9997, 0.334, 0.5678], ["C", 0.1667, 0.5, 0.5535], ["C", 0.3333, 0.8333, 0.5535], ["C", 0.1667, 1.0, 0.5535], ["C", 0.3333, 0.3333, 0.5535], ["C", 0.5, 0.6667, 0.5535], ["C", 0.5, 0.1667, 0.5535], ["C", 0.6667, 0.5, 0.5535], ["C", 0.8333, 0.8333, 0.5535], ["C", 0.6667, 1.0, 0.5535], ["C", 0.8333, 0.3333, 0.5535], ["C", 0.0, 0.6667, 0.5535], ["C", 0.0, 0.1667, 0.5535], ["Si", 0.1667, 0.5, 0.5103], ["Si", 0.3333, 0.8333, 0.5103], ["Si", 0.1667, 1.0, 0.5103], ["Si", 0.3333, 0.3333, 0.5103], ["Si", 0.5, 0.6667, 0.5103], ["Si", 0.5, 0.1667, 0.5103], ["Si", 0.6667, 0.5, 0.5103], ["Si", 0.8333, 0.8333, 0.5103], ["Si", 0.6667, 1.0, 0.5103], ["Si", 0.8333, 0.3333, 0.5103], ["Si", 0.0, 0.6667, 0.5103], ["Si", 0.0, 0.1667, 0.5103], ["C", 0.1667, 0.6667, 0.4959], ["C", 0.3333, 0.0, 0.4959], ["C", 0.1667, 0.1667, 0.4959], ["C", 0.3333, 0.5, 0.4959], ["C", 0.5, 0.8333, 0.4959], ["C", 0.5, 0.3333, 0.4959], ["C", 0.6667, 0.6667, 0.4959], ["C", 0.8333, 0.0, 0.4959], ["C", 0.6667, 0.1667, 0.4959], ["C", 0.8333, 0.5, 0.4959], ["C", 0.0, 0.8333, 0.4959], ["C", 0.0, 0.3333, 0.4959], ["Si", 0.1667, 0.6667, 0.4528], ["Si", 0.3333, 0.0, 0.4528], ["Si", 0.1667, 0.1667, 0.4528], ["Si", 0.3333, 0.5, 0.4528], ["Si", 0.5, 0.8333, 0.4528], ["Si", 0.5, 0.3333, 0.4528], ["Si", 0.6667, 0.6667, 0.4528], ["Si", 0.8333, 0.0, 0.4528], ["Si", 0.6667, 0.1667, 0.4528], ["Si", 0.8333, 0.5, 0.4528], ["Si", 0.0, 0.8333, 0.4528], ["Si", 0.0, 0.3333, 0.4528], ["C", 1.0, 0.5, 0.4386], ["C", 0.1667, 0.8333, 0.4386], ["C", 0.0, 0.0, 0.4386], ["C", 0.1667, 0.3333, 0.4386], ["C", 0.3333, 0.6667, 0.4386], ["C", 0.3333, 0.1667, 0.4386], ["C", 0.5, 0.5, 0.4386], ["C", 0.6667, 0.8333, 0.4386], ["C", 0.5, 1.0, 0.4386], ["C", 0.6667, 0.3333, 0.4386], ["C", 0.8333, 0.6667, 0.4386], ["C", 0.8333, 0.1667, 0.4386], ["Si", 1.0, 0.5, 0.3954], ["Si", 0.1667, 0.8333, 0.3954], ["Si", 0.0, 0.0, 0.3954], ["Si", 0.1667, 0.3333, 0.3954], ["Si", 0.3333, 0.6667, 0.3954], ["Si", 0.3333, 0.1667, 0.3954], ["Si", 0.5, 0.5, 0.3954], ["Si", 0.6667, 0.8333, 0.3954], ["Si", 0.5, 1.0, 0.3954], ["Si", 0.6667, 0.3333, 0.3954], ["Si", 0.8333, 0.6667, 0.3954], ["Si", 0.8333, 0.1667, 0.3954], ["C", 0.1667, 0.6667, 0.381], ["C", 0.3333, 0.0, 0.381], ["C", 0.1667, 0.1667, 0.381], ["C", 0.3333, 0.5, 0.381], ["C", 0.5, 0.8333, 0.381], ["C", 0.5, 0.3333, 0.381], ["C", 0.6667, 0.6667, 0.381], ["C", 0.8333, 0.0, 0.381], ["C", 0.6667, 0.1667, 0.381], ["C", 0.8333, 0.5, 0.381], ["C", 0.0, 0.8333, 0.381], ["C", 0.0, 0.3333, 0.381], ["H", 0.1667, 0.6667, 0.3566], ["H", 0.3333, 0.0, 0.3566], ["H", 0.1667, 0.1667, 0.3566], ["H", 0.3333, 0.5, 0.3566], ["H", 0.5, 0.8333, 0.3566], ["H", 0.5, 0.3333, 0.3566], ["H", 0.6667, 0.6667, 0.3566], ["H", 0.8333, 0.0, 0.3566], ["H", 0.6667, 0.1667, 0.3566], ["H", 0.8333, 0.5, 0.3566], ["H", 0.0, 0.8333, 0.3566], ["H", 0.0, 0.3333, 0.3566], ["Si", 0.9979, 0.5051, 0.9998], ["Si", 0.1648, 0.8363, 0.0004], ["Si", 0.0004, 0.0036, 0.0005], ["Si", 0.1634, 0.3362, 0.0004], ["Si", 0.3323, 0.6681, 0.9999], ["Si", 0.3366, 0.172, 0.0007], ["Si", 0.5002, 0.5016, 0.9985], ["Si", 0.6633, 0.8346, 0.9975], ["Si", 0.5, 0.0061, 0.0002], ["Si", 0.6675, 0.3393, 0.0008], ["Si", 0.8338, 0.6729, 0.0019], ["Si", 0.8299, 0.1666, 0.0003], ["C", 0.166, 0.6696, 0.0142], ["C", 0.3323, 0.0027, 0.0143], ["C", 0.1674, 0.1704, 0.014], ["C", 0.3326, 0.501, 0.0139], ["C", 0.4996, 0.8368, 0.0133], ["C", 0.5002, 0.337, 0.0148], ["C", 0.6643, 0.6702, 0.0136], ["C", 0.8312, 0.9996, 0.0136], ["C", 0.6667, 0.1706, 0.0147], ["C", 0.8336, 0.5047, 0.0149], ["C", 0.0012, 0.839, 0.0154], ["C", 0.9965, 0.3358, 0.014], ["Si", 0.1666, 0.6671, 0.0573], ["Si", 0.3332, 0.0003, 0.0575], ["Si", 0.167, 0.1674, 0.0574], ["Si", 0.3334, 0.5, 0.0571], ["Si", 0.5002, 0.8338, 0.0569], ["Si", 0.4999, 0.3342, 0.0575], ["Si", 0.6657, 0.6675, 0.057], ["Si", 0.8325, 0.9991, 0.0571], ["Si", 0.6668, 0.1673, 0.0575], ["Si", 0.8335, 0.5006, 0.0577], ["Si", 0.0004, 0.8346, 0.0579], ["Si", 0.9992, 0.3339, 0.0573], ["C", 0.1667, 0.5, 0.0717], ["C", 0.3333, 0.8333, 0.0717], ["C", 0.1667, 1.0, 0.0717], ["C", 0.3333, 0.3333, 0.0717], ["C", 0.5, 0.6667, 0.0717], ["C", 0.5, 0.1667, 0.0717], ["C", 0.6667, 0.5, 0.0717], ["C", 0.8333, 0.8333, 0.0717], ["C", 0.6667, 1.0, 0.0717], ["C", 0.8333, 0.3333, 0.0717], ["C", 0.0, 0.6667, 0.0717], ["C", 0.0, 0.1667, 0.0717], ["Si", 0.1667, 0.5, 0.1149], ["Si", 0.3333, 0.8333, 0.1149], ["Si", 0.1667, 1.0, 0.1149], ["Si", 0.3333, 0.3333, 0.1149], ["Si", 0.5, 0.6667, 0.1149], ["Si", 0.5, 0.1667, 0.1149], ["Si", 0.6667, 0.5, 0.1149], ["Si", 0.8333, 0.8333, 0.1149], ["Si", 0.6667, 1.0, 0.1149], ["Si", 0.8333, 0.3333, 0.1149], ["Si", 0.0, 0.6667, 0.1149], ["Si", 0.0, 0.1667, 0.1149], ["C", 0.1667, 0.6667, 0.1293], ["C", 0.3333, 0.0, 0.1293], ["C", 0.1667, 0.1667, 0.1293], ["C", 0.3333, 0.5, 0.1293], ["C", 0.5, 0.8333, 0.1293], ["C", 0.5, 0.3333, 0.1293], ["C", 0.6667, 0.6667, 0.1293], ["C", 0.8333, 0.0, 0.1293], ["C", 0.6667, 0.1667, 0.1293], ["C", 0.8333, 0.5, 0.1293], ["C", 0.0, 0.8333, 0.1293], ["C", 0.0, 0.3333, 0.1293], ["Si", 0.1667, 0.6667, 0.1723], ["Si", 0.3333, 0.0, 0.1723], ["Si", 0.1667, 0.1667, 0.1723], ["Si", 0.3333, 0.5, 0.1723], ["Si", 0.5, 0.8333, 0.1723], ["Si", 0.5, 0.3333, 0.1723], ["Si", 0.6667, 0.6667, 0.1723], ["Si", 0.8333, 0.0, 0.1723], ["Si", 0.6667, 0.1667, 0.1723], ["Si", 0.8333, 0.5, 0.1723], ["Si", 0.0, 0.8333, 0.1723], ["Si", 0.0, 0.3333, 0.1723], ["C", 1.0, 0.5, 0.1866], ["C", 0.1667, 0.8333, 0.1866], ["C", 0.0, 0.0, 0.1866], ["C", 0.1667, 0.3333, 0.1866], ["C", 0.3333, 0.6667, 0.1866], ["C", 0.3333, 0.1667, 0.1866], ["C", 0.5, 0.5, 0.1866], ["C", 0.6667, 0.8333, 0.1866], ["C", 0.5, 1.0, 0.1866], ["C", 0.6667, 0.3333, 0.1866], ["C", 0.8333, 0.6667, 0.1866], ["C", 0.8333, 0.1667, 0.1866], ["Si", 1.0, 0.5, 0.2298], ["Si", 0.1667, 0.8333, 0.2298], ["Si", 0.0, 0.0, 0.2298], ["Si", 0.1667, 0.3333, 0.2298], ["Si", 0.3333, 0.6667, 0.2298], ["Si", 0.3333, 0.1667, 0.2298], ["Si", 0.5, 0.5, 0.2298], ["Si", 0.6667, 0.8333, 0.2298], ["Si", 0.5, 1.0, 0.2298], ["Si", 0.6667, 0.3333, 0.2298], ["Si", 0.8333, 0.6667, 0.2298], ["Si", 0.8333, 0.1667, 0.2298], ["C", 0.1667, 0.6667, 0.2441], ["C", 0.3333, 0.0, 0.2441], ["C", 0.1667, 0.1667, 0.2441], ["C", 0.3333, 0.5, 0.2441], ["C", 0.5, 0.8333, 0.2441], ["C", 0.5, 0.3333, 0.2441], ["C", 0.6667, 0.6667, 0.2441], ["C", 0.8333, 0.0, 0.2441], ["C", 0.6667, 0.1667, 0.2441], ["C", 0.8333, 0.5, 0.2441], ["C", 0.0, 0.8333, 0.2441], ["C", 0.0, 0.3333, 0.2441], ["H", 0.1667, 0.6667, 0.2685], ["H", 0.3333, 0.0, 0.2685], ["H", 0.1667, 0.1667, 0.2685], ["H", 0.3333, 0.5, 0.2685], ["H", 0.5, 0.8333, 0.2685], ["H", 0.5, 0.3333, 0.2685], ["H", 0.6667, 0.6667, 0.2685], ["H", 0.8333, 0.0, 0.2685], ["H", 0.6667, 0.1667, 0.2685], ["H", 0.8333, 0.5, 0.2685], ["H", 0.0, 0.8333, 0.2685], ["H", 0.0, 0.3333, 0.2685], ["Zr", 0.4507, 0.1202, 0.7565], ["O", 0.6566, 0.8206, 0.664], ["Zr", 0.9568, 0.6575, 0.9326], ["O", 0.3256, 0.4884, 0.9083], ["O", 0.0904, 0.7951, 0.7991], ["Zr", 0.1761, 0.015, 0.934], ["O", 0.6452, 0.5765, 0.7145], ["O", 0.3442, 0.1706, 0.9627], ["O", 0.6171, 0.6258, 0.7855], ["Zr", 0.5255, 0.6582, 0.6916], ["O", 0.6647, 0.33, 0.6636], ["O", 0.8116, 0.0533, 0.9043], ["O", 0.2917, 0.4713, 0.8463], ["O", 0.3558, 0.6549, 0.6616], ["O", 0.6073, 0.223, 0.7928], ["O", 0.5885, 0.6458, 0.8669], ["Zr", 0.5823, 0.0267, 0.8141], ["Zr", 0.0026, 0.1831, 0.6868], ["Zr", 0.0408, 0.6567, 0.8337], ["O", 0.6466, 0.1109, 0.8544], ["O", 0.4957, 0.3594, 0.8959], ["O", 0.0223, 0.5377, 0.7264], ["O", 0.9091, 0.9069, 0.7752], ["Zr", 0.0542, 0.6882, 0.7566], ["Zr", 0.1252, 0.3751, 0.8141], ["O", 0.058, 0.2064, 0.7826], ["O", 0.2029, 0.1758, 0.8439], ["O", 0.8887, 0.7103, 0.8443], ["Zr", 0.2864, 0.8366, 0.8952], ["O", 0.7661, 0.5953, 0.9103], ["O", 0.0695, 0.526, 0.8038], ["Zr", 0.4889, 0.6057, 0.8236], ["Ho", 0.1435, 0.9587, 0.7006], ["O", 0.8266, 0.1642, 0.6616], ["Ho", 0.495, 0.8298, 0.7571], ["O", 0.8374, 0.6668, 0.6628], ["Ho", 0.5536, 0.6321, 0.9216], ["O", 0.8278, 0.5686, 0.7707], ["O", 0.3245, 0.6546, 0.9629], ["Ho", 0.0925, 0.004, 0.8086], ["O", 0.0015, 0.5195, 0.9621], ["Zr", 0.182, 0.5071, 0.9332], ["O", 0.3439, 0.3974, 0.7154], ["Zr", 0.6312, 0.996, 0.9308], ["Zr", 0.4684, 0.3279, 0.6958], ["O", 0.9724, 0.2609, 0.8453], ["O", 0.5045, 0.5017, 0.9617], ["O", 0.1547, 0.3376, 0.6622], ["Zr", 0.6372, 0.4269, 0.7899], ["O", 0.728, 0.0446, 0.7848], ["O", 0.0749, 0.8427, 0.907], ["Zr", 0.9794, 0.1646, 0.9316], ["O", 0.2307, 0.7918, 0.8531], ["O", 0.9994, 0.5087, 0.6644], ["Ho", 0.2041, 0.6659, 0.6936], ["Zr", 0.3002, 0.3192, 0.8759], ["O", 0.8503, 0.6886, 0.9653], ["O", 0.1748, 0.8309, 0.6647], ["O", 0.5658, 0.4419, 0.8314], ["O", 0.3368, 0.1415, 0.7205], ["O", 0.3575, 0.0452, 0.911], ["O", 0.0693, 0.1227, 0.725], ["Zr", 0.8313, 0.2573, 0.8746], ["O", 0.9503, 0.7581, 0.7262], ["O", 0.6524, 0.8374, 0.9592], ["O", 0.4957, 0.4897, 0.6618], ["O", 0.5405, 0.0203, 0.7298], ["O", 0.6991, 0.8577, 0.7354], ["O", 0.509, 0.0236, 0.963], ["O", 0.6672, 0.1949, 0.9127], ["O", 0.4114, 0.9524, 0.785], ["O", 0.5085, 0.7962, 0.8131], ["O", 0.1409, 0.332, 0.9629], ["O", 0.8484, 0.1707, 0.7185], ["O", 0.6643, 0.3462, 0.9639], ["Zr", 0.2659, 0.2859, 0.755], ["O", 0.6315, 0.2951, 0.7184], ["Zr", 0.8773, 0.062, 0.7556], ["O", 0.8229, 0.1471, 0.9628], ["O", 0.1584, 0.1717, 0.9096], ["O", 0.0143, 0.0193, 0.9623], ["Ho", 0.8329, 0.5247, 0.6967], ["Zr", 0.7199, 0.553, 0.8656], ["O", 0.3341, 0.1752, 0.6635], ["O", 0.4827, 0.3415, 0.7602], ["O", 0.8561, 0.4546, 0.8609], ["Zr", 0.527, 0.2466, 0.9298], ["O", 0.001, 0.3397, 0.9101], ["O", 0.1337, 0.6425, 0.9105], ["O", 0.3146, 0.4482, 0.7875], ["O", 0.3944, 0.6826, 0.7206], ["O", 0.0069, 0.0157, 0.6646], ["Zr", 0.765, 0.7198, 0.7509], ["O", 0.1519, 0.8406, 0.9629], ["Zr", 0.6604, 0.1448, 0.6947], ["O", 0.5151, 0.013, 0.6636], ["O", 0.2224, 0.8287, 0.731], ["O", 0.4689, 0.8331, 0.9072], ["O", 0.2593, 0.1083, 0.7768]]}, "structure_after_r2scan": {"lattice_angstrom": [[9.228, 5.328, 0.0], [-9.228, 5.328, 0.0], [0.0, 0.0, 43.836]], "sites_fractional": [["Si", 0.0011, 0.5009, 0.6258], ["Si", 0.1701, 0.8314, 0.6262], ["Si", 0.0023, 0.0001, 0.6253], ["Si", 0.1664, 0.3342, 0.6245], ["Si", 0.3414, 0.6651, 0.6239], ["Si", 0.3344, 0.1667, 0.6256], ["Si", 0.4996, 0.4955, 0.6242], ["Si", 0.6674, 0.8316, 0.6257], ["Si", 0.5027, 0.0004, 0.6259], ["Si", 0.668, 0.3331, 0.625], ["Si", 0.834, 0.6652, 0.6261], ["Si", 0.8331, 0.1665, 0.624], ["C", 0.171, 0.6657, 0.6116], ["C", 0.3348, 0.9996, 0.6118], ["C", 0.1677, 0.1669, 0.6111], ["C", 0.3343, 0.4967, 0.61], ["C", 0.5035, 0.8351, 0.6107], ["C", 0.501, 0.3311, 0.6106], ["C", 0.6668, 0.6651, 0.6112], ["C", 0.8347, 0.9989, 0.6115], ["C", 0.6675, 0.1666, 0.6107], ["C", 0.8347, 0.4996, 0.6109], ["C", 0.0027, 0.8333, 0.612], ["C", 0.9998, 0.3338, 0.6108], ["Si", 0.1673, 0.6665, 0.5681], ["Si", 0.3335, 0.9998, 0.5683], ["Si", 0.1669, 0.1666, 0.5679], ["Si", 0.3332, 0.4991, 0.5674], ["Si", 0.5007, 0.8339, 0.5678], ["Si", 0.5002, 0.3329, 0.5677], ["Si", 0.6666, 0.6663, 0.568], ["Si", 0.8333, 0.9994, 0.568], ["Si", 0.6667, 0.1667, 0.5677], ["Si", 0.8334, 0.4997, 0.568], ["Si", 0.0006, 0.8334, 0.5683], ["Si", 0.9997, 0.3337, 0.5677], ["C", 0.1667, 0.5, 0.5535], ["C", 0.3333, 0.8333, 0.5535], ["C", 0.1667, 1.0, 0.5535], ["C", 0.3333, 0.3333, 0.5535], ["C", 0.5, 0.6667, 0.5535], ["C", 0.5, 0.1667, 0.5535], ["C", 0.6667, 0.5, 0.5535], ["C", 0.8333, 0.8333, 0.5535], ["C", 0.6667, 1.0, 0.5535], ["C", 0.8333, 0.3333, 0.5535], ["C", 0.0, 0.6667, 0.5535], ["C", 0.0, 0.1667, 0.5535], ["Si", 0.1667, 0.5, 0.5103], ["Si", 0.3333, 0.8333, 0.5103], ["Si", 0.1667, 1.0, 0.5103], ["Si", 0.3333, 0.3333, 0.5103], ["Si", 0.5, 0.6667, 0.5103], ["Si", 0.5, 0.1667, 0.5103], ["Si", 0.6667, 0.5, 0.5103], ["Si", 0.8333, 0.8333, 0.5103], ["Si", 0.6667, 1.0, 0.5103], ["Si", 0.8333, 0.3333, 0.5103], ["Si", 0.0, 0.6667, 0.5103], ["Si", 0.0, 0.1667, 0.5103], ["C", 0.1667, 0.6667, 0.4959], ["C", 0.3333, 0.0, 0.4959], ["C", 0.1667, 0.1667, 0.4959], ["C", 0.3333, 0.5, 0.4959], ["C", 0.5, 0.8333, 0.4959], ["C", 0.5, 0.3333, 0.4959], ["C", 0.6667, 0.6667, 0.4959], ["C", 0.8333, 0.0, 0.4959], ["C", 0.6667, 0.1667, 0.4959], ["C", 0.8333, 0.5, 0.4959], ["C", 0.0, 0.8333, 0.4959], ["C", 0.0, 0.3333, 0.4959], ["Si", 0.1667, 0.6667, 0.4528], ["Si", 0.3333, 0.0, 0.4528], ["Si", 0.1667, 0.1667, 0.4528], ["Si", 0.3333, 0.5, 0.4528], ["Si", 0.5, 0.8333, 0.4528], ["Si", 0.5, 0.3333, 0.4528], ["Si", 0.6667, 0.6667, 0.4528], ["Si", 0.8333, 0.0, 0.4528], ["Si", 0.6667, 0.1667, 0.4528], ["Si", 0.8333, 0.5, 0.4528], ["Si", 0.0, 0.8333, 0.4528], ["Si", 0.0, 0.3333, 0.4528], ["C", 1.0, 0.5, 0.4386], ["C", 0.1667, 0.8333, 0.4386], ["C", 0.0, 0.0, 0.4386], ["C", 0.1667, 0.3333, 0.4386], ["C", 0.3333, 0.6667, 0.4386], ["C", 0.3333, 0.1667, 0.4386], ["C", 0.5, 0.5, 0.4386], ["C", 0.6667, 0.8333, 0.4386], ["C", 0.5, 1.0, 0.4386], ["C", 0.6667, 0.3333, 0.4386], ["C", 0.8333, 0.6667, 0.4386], ["C", 0.8333, 0.1667, 0.4386], ["Si", 1.0, 0.5, 0.3954], ["Si", 0.1667, 0.8333, 0.3954], ["Si", 0.0, 0.0, 0.3954], ["Si", 0.1667, 0.3333, 0.3954], ["Si", 0.3333, 0.6667, 0.3954], ["Si", 0.3333, 0.1667, 0.3954], ["Si", 0.5, 0.5, 0.3954], ["Si", 0.6667, 0.8333, 0.3954], ["Si", 0.5, 1.0, 0.3954], ["Si", 0.6667, 0.3333, 0.3954], ["Si", 0.8333, 0.6667, 0.3954], ["Si", 0.8333, 0.1667, 0.3954], ["C", 0.1667, 0.6667, 0.381], ["C", 0.3333, 0.0, 0.381], ["C", 0.1667, 0.1667, 0.381], ["C", 0.3333, 0.5, 0.381], ["C", 0.5, 0.8333, 0.381], ["C", 0.5, 0.3333, 0.381], ["C", 0.6667, 0.6667, 0.381], ["C", 0.8333, 0.0, 0.381], ["C", 0.6667, 0.1667, 0.381], ["C", 0.8333, 0.5, 0.381], ["C", 0.0, 0.8333, 0.381], ["C", 0.0, 0.3333, 0.381], ["H", 0.1667, 0.6667, 0.3566], ["H", 0.3333, 0.0, 0.3566], ["H", 0.1667, 0.1667, 0.3566], ["H", 0.3333, 0.5, 0.3566], ["H", 0.5, 0.8333, 0.3566], ["H", 0.5, 0.3333, 0.3566], ["H", 0.6667, 0.6667, 0.3566], ["H", 0.8333, 0.0, 0.3566], ["H", 0.6667, 0.1667, 0.3566], ["H", 0.8333, 0.5, 0.3566], ["H", 0.0, 0.8333, 0.3566], ["H", 0.0, 0.3333, 0.3566], ["Si", 0.9976, 0.5017, 0.9997], ["Si", 0.1631, 0.8323, 0.0006], ["Si", 0.9986, 0.0009, 0.0008], ["Si", 0.1628, 0.3337, 0.0003], ["Si", 0.3308, 0.6658, 0.9997], ["Si", 0.3345, 0.1684, 0.0006], ["Si", 0.4985, 0.4987, 0.9988], ["Si", 0.6627, 0.8317, 0.9979], ["Si", 0.4988, 0.0038, 0.9996], ["Si", 0.6664, 0.3363, 0.0006], ["Si", 0.8319, 0.6692, 0.0009], ["Si", 0.8283, 0.1638, 0.0005], ["C", 0.165, 0.6669, 0.0143], ["C", 0.3312, 0.9997, 0.0141], ["C", 0.1664, 0.1682, 0.014], ["C", 0.3315, 0.4992, 0.0138], ["C", 0.4982, 0.8348, 0.013], ["C", 0.4989, 0.3339, 0.0146], ["C", 0.6638, 0.6674, 0.0135], ["C", 0.8303, 0.9976, 0.0139], ["C", 0.6652, 0.168, 0.0145], ["C", 0.8328, 0.5021, 0.0145], ["C", 0.9989, 0.8354, 0.0149], ["C", 0.9958, 0.3331, 0.0139], ["Si", 0.1664, 0.6667, 0.0573], ["Si", 0.3331, 0.9997, 0.0574], ["Si", 0.1669, 0.1672, 0.0574], ["Si", 0.3331, 0.4996, 0.057], ["Si", 0.4998, 0.8336, 0.0568], ["Si", 0.4997, 0.3335, 0.0574], ["Si", 0.6659, 0.667, 0.0569], ["Si", 0.8324, 0.9988, 0.0572], ["Si", 0.6664, 0.1668, 0.0574], ["Si", 0.8333, 0.5002, 0.0575], ["Si", 0.9998, 0.8338, 0.0577], ["Si", 0.999, 0.3335, 0.0573], ["C", 0.1667, 0.5, 0.0717], ["C", 0.3333, 0.8333, 0.0717], ["C", 0.1667, 1.0, 0.0717], ["C", 0.3333, 0.3333, 0.0717], ["C", 0.5, 0.6667, 0.0717], ["C", 0.5, 0.1667, 0.0717], ["C", 0.6667, 0.5, 0.0717], ["C", 0.8333, 0.8333, 0.0717], ["C", 0.6667, 1.0, 0.0717], ["C", 0.8333, 0.3333, 0.0717], ["C", 0.0, 0.6667, 0.0717], ["C", 0.0, 0.1667, 0.0717], ["Si", 0.1667, 0.5, 0.1149], ["Si", 0.3333, 0.8333, 0.1149], ["Si", 0.1667, 1.0, 0.1149], ["Si", 0.3333, 0.3333, 0.1149], ["Si", 0.5, 0.6667, 0.1149], ["Si", 0.5, 0.1667, 0.1149], ["Si", 0.6667, 0.5, 0.1149], ["Si", 0.8333, 0.8333, 0.1149], ["Si", 0.6667, 1.0, 0.1149], ["Si", 0.8333, 0.3333, 0.1149], ["Si", 0.0, 0.6667, 0.1149], ["Si", 0.0, 0.1667, 0.1149], ["C", 0.1667, 0.6667, 0.1293], ["C", 0.3333, 0.0, 0.1293], ["C", 0.1667, 0.1667, 0.1293], ["C", 0.3333, 0.5, 0.1293], ["C", 0.5, 0.8333, 0.1293], ["C", 0.5, 0.3333, 0.1293], ["C", 0.6667, 0.6667, 0.1293], ["C", 0.8333, 0.0, 0.1293], ["C", 0.6667, 0.1667, 0.1293], ["C", 0.8333, 0.5, 0.1293], ["C", 0.0, 0.8333, 0.1293], ["C", 0.0, 0.3333, 0.1293], ["Si", 0.1667, 0.6667, 0.1723], ["Si", 0.3333, 0.0, 0.1723], ["Si", 0.1667, 0.1667, 0.1723], ["Si", 0.3333, 0.5, 0.1723], ["Si", 0.5, 0.8333, 0.1723], ["Si", 0.5, 0.3333, 0.1723], ["Si", 0.6667, 0.6667, 0.1723], ["Si", 0.8333, 0.0, 0.1723], ["Si", 0.6667, 0.1667, 0.1723], ["Si", 0.8333, 0.5, 0.1723], ["Si", 0.0, 0.8333, 0.1723], ["Si", 0.0, 0.3333, 0.1723], ["C", 1.0, 0.5, 0.1866], ["C", 0.1667, 0.8333, 0.1866], ["C", 0.0, 0.0, 0.1866], ["C", 0.1667, 0.3333, 0.1866], ["C", 0.3333, 0.6667, 0.1866], ["C", 0.3333, 0.1667, 0.1866], ["C", 0.5, 0.5, 0.1866], ["C", 0.6667, 0.8333, 0.1866], ["C", 0.5, 1.0, 0.1866], ["C", 0.6667, 0.3333, 0.1866], ["C", 0.8333, 0.6667, 0.1866], ["C", 0.8333, 0.1667, 0.1866], ["Si", 1.0, 0.5, 0.2298], ["Si", 0.1667, 0.8333, 0.2298], ["Si", 0.0, 0.0, 0.2298], ["Si", 0.1667, 0.3333, 0.2298], ["Si", 0.3333, 0.6667, 0.2298], ["Si", 0.3333, 0.1667, 0.2298], ["Si", 0.5, 0.5, 0.2298], ["Si", 0.6667, 0.8333, 0.2298], ["Si", 0.5, 1.0, 0.2298], ["Si", 0.6667, 0.3333, 0.2298], ["Si", 0.8333, 0.6667, 0.2298], ["Si", 0.8333, 0.1667, 0.2298], ["C", 0.1667, 0.6667, 0.2441], ["C", 0.3333, 0.0, 0.2441], ["C", 0.1667, 0.1667, 0.2441], ["C", 0.3333, 0.5, 0.2441], ["C", 0.5, 0.8333, 0.2441], ["C", 0.5, 0.3333, 0.2441], ["C", 0.6667, 0.6667, 0.2441], ["C", 0.8333, 0.0, 0.2441], ["C", 0.6667, 0.1667, 0.2441], ["C", 0.8333, 0.5, 0.2441], ["C", 0.0, 0.8333, 0.2441], ["C", 0.0, 0.3333, 0.2441], ["H", 0.1667, 0.6667, 0.2685], ["H", 0.3333, 0.0, 0.2685], ["H", 0.1667, 0.1667, 0.2685], ["H", 0.3333, 0.5, 0.2685], ["H", 0.5, 0.8333, 0.2685], ["H", 0.5, 0.3333, 0.2685], ["H", 0.6667, 0.6667, 0.2685], ["H", 0.8333, 0.0, 0.2685], ["H", 0.6667, 0.1667, 0.2685], ["H", 0.8333, 0.5, 0.2685], ["H", 0.0, 0.8333, 0.2685], ["H", 0.0, 0.3333, 0.2685], ["Zr", 0.4316, 0.0766, 0.7567], ["O", 0.662, 0.8232, 0.6633], ["Zr", 0.9582, 0.646, 0.933], ["O", 0.3242, 0.4728, 0.9074], ["O", 0.0945, 0.7573, 0.7969], ["Zr", 0.169, 0.0034, 0.935], ["O", 0.6359, 0.5486, 0.713], ["O", 0.3386, 0.1613, 0.9626], ["O", 0.6112, 0.5881, 0.7828], ["Zr", 0.5354, 0.6589, 0.6905], ["O", 0.665, 0.33, 0.6629], ["O", 0.8093, 0.0425, 0.905], ["O", 0.3017, 0.4439, 0.8476], ["O", 0.3636, 0.6582, 0.6608], ["O", 0.5998, 0.1812, 0.791], ["O", 0.6025, 0.6286, 0.8639], ["Zr", 0.5755, 0.99, 0.8139], ["Zr", 0.0062, 0.1763, 0.6876], ["Zr", 0.0631, 0.6334, 0.8333], ["O", 0.6538, 0.0982, 0.8517], ["O", 0.4855, 0.3466, 0.8994], ["O", 0.0302, 0.527, 0.7242], ["O", 0.9025, 0.8709, 0.7748], ["Zr", 0.0524, 0.6767, 0.7532], ["Zr", 0.1286, 0.3274, 0.8176], ["O", 0.0499, 0.1698, 0.7829], ["O", 0.1945, 0.158, 0.8419], ["O", 0.9239, 0.7185, 0.842], ["Zr", 0.284, 0.832, 0.8947], ["O", 0.7725, 0.5738, 0.9075], ["O", 0.0869, 0.489, 0.809], ["Zr", 0.4901, 0.5709, 0.8217], ["Ho", 0.1401, 0.9473, 0.6995], ["O", 0.8328, 0.1643, 0.6621], ["Ho", 0.4985, 0.803, 0.757], ["O", 0.8344, 0.6606, 0.6626], ["Ho", 0.5564, 0.5836, 0.9185], ["O", 0.8256, 0.5379, 0.7665], ["O", 0.3201, 0.6525, 0.9626], ["Ho", 0.0774, 0.9566, 0.8098], ["O", 0.0034, 0.5129, 0.9619], ["Zr", 0.1873, 0.5031, 0.9327], ["O", 0.3285, 0.3639, 0.717], ["Zr", 0.6282, 0.977, 0.9314], ["Zr", 0.4682, 0.3159, 0.6964], ["O", 0.9704, 0.2303, 0.8486], ["O", 0.5007, 0.4951, 0.962], ["O", 0.1523, 0.332, 0.6621], ["Zr", 0.6422, 0.389, 0.7876], ["O", 0.7145, 0.0005, 0.7829], ["O", 0.071, 0.8316, 0.9073], ["Zr", 0.9746, 0.1598, 0.9327], ["O", 0.2473, 0.7918, 0.8516], ["O", 0.0036, 0.5095, 0.6633], ["Ho", 0.209, 0.6621, 0.6921], ["Zr", 0.2901, 0.291, 0.8778], ["O", 0.8436, 0.6778, 0.9639], ["O", 0.1761, 0.8259, 0.6638], ["O", 0.5975, 0.428, 0.8295], ["O", 0.3366, 0.1208, 0.7198], ["O", 0.3474, 0.0396, 0.9096], ["O", 0.0635, 0.0947, 0.7246], ["Zr", 0.829, 0.2426, 0.8747], ["O", 0.9445, 0.7386, 0.7233], ["O", 0.6539, 0.8348, 0.9599], ["O", 0.4922, 0.4846, 0.662], ["O", 0.5356, 0.9929, 0.7295], ["O", 0.6939, 0.8252, 0.7323], ["O", 0.507, 0.0221, 0.9619], ["O", 0.6621, 0.1788, 0.9112], ["O", 0.4034, 0.9111, 0.7846], ["O", 0.5061, 0.7586, 0.8112], ["O", 0.1422, 0.3284, 0.9626], ["O", 0.8443, 0.1436, 0.7194], ["O", 0.6639, 0.3401, 0.9636], ["Zr", 0.2587, 0.2489, 0.7558], ["O", 0.6367, 0.2806, 0.7172], ["Zr", 0.8756, 0.0319, 0.7554], ["O", 0.8193, 0.1438, 0.9631], ["O", 0.1427, 0.1517, 0.9094], ["O", 0.0101, 0.0132, 0.9625], ["Ho", 0.8338, 0.511, 0.6942], ["Zr", 0.7517, 0.5605, 0.8616], ["O", 0.3344, 0.1715, 0.6631], ["O", 0.473, 0.3004, 0.7614], ["O", 0.8715, 0.4477, 0.8581], ["Zr", 0.5255, 0.2264, 0.931], ["O", 0.0004, 0.3335, 0.9103], ["O", 0.1332, 0.6321, 0.9085], ["O", 0.3141, 0.4079, 0.7891], ["O", 0.3931, 0.6661, 0.7192], ["O", 0.0085, 0.0134, 0.6638], ["Zr", 0.7568, 0.6869, 0.7494], ["O", 0.149, 0.8316, 0.9628], ["Zr", 0.6588, 0.1262, 0.6958], ["O", 0.5162, 0.0095, 0.6631], ["O", 0.2222, 0.8227, 0.7285], ["O", 0.4641, 0.8306, 0.9062], ["O", 0.2405, 0.0597, 0.7763]]}, "definitions": "The barrier for holes is the channel's valence edge less the insulator's, and that for electrons is the insulator's conduction edge less the channel's. By our own rule, the glass's valence edge passes over one filled level for every 20 anions, which in oxides usually puts it 0.2 to 0.7 eV under the highest, and with nitrogen can put it further. Its conduction edge passes over up to as many empty levels that are spread over fewer than ten atoms.", "run_times": ["r²SCAN and HSE06 on the channel's crystal in our DFT code (8 atoms): 8 s on 16 vCPUs (Intel Xeon).", "melt, quench and vibrations of the glass with PET-MAD, 6 runs (87 atoms): 1,401 to 1,498 s each on 4 vCPUs (AMD EPYC).", "r²SCAN relaxation of the glass in our DFT code, 6 runs (87 atoms): 111 to 267 s each on 16 vCPUs (AMD EPYC, Intel Xeon).", "levels of the glass in our DFT code, once with HSE06 and twice with dielectric-dependent PBE0, 6 runs (87 atoms): 180 to 390 s each on 16 vCPUs (AMD EPYC, Intel Xeon).", "melt and quench of the insulator on the channel with PET-MAD, 10 runs (267 atoms): 757 to 2,320 s each on 16 vCPUs (AMD EPYC, Intel Xeon).", "r²SCAN relaxation of the stack in our DFT code, 10 runs (363 atoms): 226 to 630 s each on 16 vCPUs (AMD EPYC, Intel Xeon)."]}